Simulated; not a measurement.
{"formula": "Cs2RbGe2Br7", "space_group": "C2/m", "property": "point defect", "of": {"defect": "Ba on Cs's site"}, "method": {"name": "HSE06 supercell at one k-point, with the atoms held where r²SCAN+rVV10 left them after a search in PBEsol, and corrected for its size", "program": "VASP 6.6.1, with our DFT code for the band gap and the permittivities, and pydefect 0.10.1 for the correction"}, "notes": ["Charges from +1 to −1 were calculated, in a supercell of 48 atoms whose images lie 11.0 Å apart. There, at one mean-value k-point, away from Γ, VASP relaxed twelve defect structures with PBEsol, and then, with r²SCAN+rVV10, the best at each charge that the defect held. A relaxation stops, often at its first step in the second functional, once it is predicted to gain under 4 meV more in the first or 8 meV in the second, and that gain is counted. One that runs out of steps may have up to 50 meV left. The size correction (after Kumagai and Oba) uses a static permittivity of 19 to 29 by axis.", "Only the nearest neighbours are listed, so longer bonds may be left out.", "The remaining notes are on the crystal's structure and ground state.", "The gap of a halide in r²SCAN+rVV10 is typically 25 to 35% too narrow, by our tests."], "caution": "Some of these results are doubtful; see the notes after them.", "structure": {"cell": {"a": 7.816, "b": 7.761, "c": 14.751, "beta": 104.49}, "sites": [["Cs", "4i", 0.179, 0, 0.3608], ["Rb", "2a", 0, 0, 0], ["Ge", "4i", 0.388, 0, 0.8049], ["Br", "2b", 0, 0.5, 0], ["Br", "4i", 0.3012, 0, 0.611], ["Br", "8j", 0.1673, 0.2425, 0.8144]], "relaxed_in": "r²SCAN+rVV10", "starting_structure": "a calculated one from the Alexandria database"}, "values": {"host_band_gap_eV": 1.77, "stable_charges": [1, 0], "further_charges_may_be_stable": true, "transition_levels": [{"charges": "+1/0", "above_valence_band_eV": null, "below_conduction_band_eV": null}]}, "ground_state": {"method": "r²SCAN+rVV10", "program": "our DFT code", "energy_above_hull_meV_per_atom": 22, "magnetic_order": "none"}, "notes_on_the_results": {"notes": ["VASP then ran HSE06 on three of the defect's structures and on the perfect cell, with the atoms held. Those are the states that were stable in r²SCAN or might become so, and the hybrid hasn't tested any other charge. The valence-band top is the perfect cell's highest level, moved by r²SCAN's step from its k-point to the true top, and the gap of 1.8 eV is HSE06's by our DFT code.", "As the Fermi level rises through the gap, the defect's charge goes from +1 to 0. (+1/0) isn't settled: at a charge of 0, the study in r²SCAN, with self-interaction taken out, traps its electron, and the hybrid binds it less than that study does, and by under 0.6 eV if at all, on a structure from that study. It isn't known whether the defect can turn negative.", "Counting from the valence-band top, the study from r²SCAN+rVV10's energies, in the same gap, has (+1/0) at 1.43 eV. That study's energy at a charge of 0 isn't plain r²SCAN's, whose self-interaction tends to spread a carrier. The trapped electron's energy is taken from its orbital, as calculated in the same structure without that carrier.", "At a charge of +1, it has 9 Br at 3.36 to 3.67 Å, where Cs had 9 Br at 3.57 to 3.98 Å.", "With self-interaction taken out, the study in r²SCAN traps an electron 0.34 eV from the conduction-band bottom, at a charge of 0. Methods can differ by half an eV or more on such a carrier, even on one structure.", "At a charge of −1 the extra electrons spread widely from each of the search's usual starting structures that settled in PBEsol, whose conduction band lies too low. So four distorted starting structures were relaxed again at a k-point where that band lies 0.74 eV higher. None gave a settled structure with those electrons localised in the gap. A DX centre isn't ruled out.", "These further numbers aren't settled. A state at a charge of 0 isn't counted, since a carrier is bound less than in r²SCAN with its self-interaction taken out. If it is counted, then by HSE06's own states, at +1 and 0, (+1/0) lies 0.24 eV inside the conduction band.", "No starting structure put a second electron into the first one's distortion, so a state with two may lie lower than any here, which would deepen its level or add one."], "on_the_method": {"known_error": "Twenty donors' levels were 0.13 eV from measured ones on average, but the eight deeper than 0.1 eV were 0.3 off and the worst 1.2."}}, "run_times": {"this_property": ["Our DFT code, r²SCAN single point, 2 runs (12 atoms): 13 s (24 k-points) and 27 s (96 k-points) on 4 vCPUs (Intel Xeon).", "Our DFT code, r²SCAN single point with band energies (12 atoms, 24 k-points, bands at 78 k-points): 15 s on 16 vCPUs (Intel Xeon).", "Our DFT code, r²SCAN single point with band energies, 3 runs (12 atoms): from 19 s (48 k-points, bands at 4 k-points) to 24 s (24 k-points, bands at 30 k-points) on 4 vCPUs (Intel Xeon), summing to 66 s.", "Our DFT code, HSE06 single point (12 atoms, 48 k-points): 2.2 min on 32 vCPUs (Intel Xeon).", "Our DFT code, r²SCAN DFPT Γ-point phonons, permittivity and Born charges with their ground state (12 atoms, 72 k-points, 432-point k-mesh for the density and further k-points of its own for the field's response): 6.2 min on 16 vCPUs (Intel Xeon).", "Our DFT code, r²SCAN DFPT Γ-point phonons with their ground state (12 atoms, 243 k-points): 2.9 min on 16 vCPUs (Intel Xeon).", "pydefect, finite-size charge corrections, 16 runs: 1 to 4 s each on 4 vCPUs (AMD EPYC), summing to 35 s.", "Its runs, timed or not, include those on the perfect crystal, and the semilocal search for the defect's structures."]}}